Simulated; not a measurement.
{"formula": "MgNH", "space_group": "P6/m", "property": "point defect", "of": {"defect": "O on N's site", "site": ["N", "6j", 0.1376, 0.632, 0]}, "method": {"name": "HSE06 supercell at one k-point, with the atoms held where r²SCAN left them after a search in PBEsol, and corrected for its size", "program": "VASP 6.6.1, with our DFT code for the band gap and the permittivities, and pydefect 0.10.1 for the correction"}, "notes": ["Only the nearest neighbours are listed, so longer bonds may be left out.", "The remaining notes are on the crystal's structure and ground state.", "A real form can lie above another if it is made at high pressure or temperature. DFT can also misrank two forms, as r²SCAN puts rutile above anatase, and hcp Co above bcc.", "The gap in r²SCAN is typically 20 to 30% too narrow, by our tests."], "caution": "Some of these results are doubtful; see the notes after them.", "structure": {"cell": {"a": 11.551, "c": 3.683}, "sites": [["Mg", "6j", 0.0709, 0.4269, 0], ["Mg", "6k", 0.1342, 0.7181, 0.5], ["N", "6j", 0.1376, 0.632, 0], ["N", "6k", 0.0756, 0.3459, 0.5], ["H", "6j", 0.2377, 0.6649, 0], ["H", "6k", 0.0571, 0.2493, 0.5]], "relaxed_in": "r²SCAN", "starting_structure": "a measured one from the Crystallography Open Database"}, "values": {"host_band_gap_eV": 3.51, "stable_charges": [1, -1], "transition_levels": [{"charges": "+1/-1", "above_valence_band_eV": 2.95, "below_conduction_band_eV": 0.56}]}, "ground_state": {"method": "r²SCAN", "program": "our DFT code", "energy_above_hull_meV_per_atom": 6, "magnetic_order": "none"}, "notes_on_the_results": {"notes": ["Charges from +1 to −1 were calculated, in a supercell of 108 atoms whose images lie 11.0 Å apart. There, at one mean-value k-point, away from Γ, VASP relaxed 13 defect structures with PBEsol, and then, with r²SCAN, the best at each charge that the defect held. A relaxation stops, often at its first step in the second functional, once it is predicted to gain under 4 meV more in the first or 8 meV in the second, and that gain is counted. One that runs out of steps may have up to 50 meV left. The size correction (after Kumagai and Oba) uses a static permittivity of 5.3 to 7.4 by axis. Of two sites it is on the one that is lowest at a charge of +1, by 0.25 eV in PBEsol. Its other charges were started only there, and on another site its levels may differ.", "VASP then ran HSE06 on three of the defect's structures and on the perfect cell, with the atoms held. Those are the states that were stable in r²SCAN or might become so, and the hybrid hasn't tested any other charge. The valence-band top is the perfect cell's highest level, moved by r²SCAN's step from its k-point to the true top, and the gap of 3.5 eV is HSE06's by our DFT code.", "As the Fermi level rises through the gap, the defect's charge goes from +1 to −1. (+1/−1) lies 2.95 eV above the valence-band top and 0.56 eV below the conduction-band bottom. It takes more than one electron at once (negative U), and there the charge 0 lies 0.44 eV higher by a hydrogen-like estimate.", "Counting from the valence-band top, the study from r²SCAN's energies, in the same gap, has (+1/−1) at 2.85 eV.", "At a charge of +1, it has 4 Mg at 1.99 to 2.08 Å, where N had 1 H at 1.02 Å and 4 Mg at 2.09 to 2.15 Å (of which 1 H is now 4.36 Å away), and one H atom has moved 3.9 Å away from the defect's site. At a charge of −1, it has 4 Mg at 1.96 to 2.02 Å, where N had 1 H at 1.02 Å and 4 Mg at 2.09 to 2.15 Å (of which 1 H is now 2.80 Å away), and one H atom has moved 2.0 Å away from the defect's site.", "HSE06 often makes so wide a gap too narrow, by a few tenths of an eV or, in the widest, by over 2 eV, so levels may lie further from one edge or both than is given, and one just inside the true gap may be missed.", "The remaining notes are on the crystal's structure and ground state.", "The crystal lies 6 meV per atom above another structure of this formula, one from our own calculations in space group Pnma."], "on_the_method": {"known_error": "Twenty donors' levels were 0.13 eV from measured ones on average, but the eight deeper than 0.1 eV were 0.3 off and the worst 1.2."}}, "run_times": {"this_property": ["Our DFT code, r²SCAN single point (36 atoms, 24 k-points): 11 s on 4 vCPUs (Intel Xeon).", "Our DFT code, HSE06 single point with band energies (36 atoms, 24 k-points, bands at 4 k-points): 2.4 min on 16 vCPUs (Intel Xeon).", "Our DFT code, r²SCAN single point with band energies (36 atoms, 72 k-points, bands at 4 k-points): 7 s on 16 vCPUs (AMD EPYC).", "Our DFT code, r²SCAN DFPT Γ-point phonons, permittivity and Born charges with their ground state (36 atoms, 72 k-points, further k-points of its own for the field's response): 1.7 min on 16 vCPUs (AMD EPYC).", "pydefect, finite-size charge corrections, 16 runs: 2 to 4 s each on 4 vCPUs (AMD EPYC), summing to 39 s.", "Its runs, timed or not, include those on the perfect crystal, and the semilocal search for the defect's structures."]}}